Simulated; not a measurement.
{"formula": "CdMoTeO6", "space_group": "P-42_1m", "property": "band gap under pressure", "method": {"name": "r²SCAN+rVV10, from cells of slightly less and more volume with the shape and atoms relaxed, at 0 K", "program": "dft", "known_error": "In our tests of r²SCAN on nine mostly stiff crystals without moments, the gap's dE/d ln V was on average 1.0 eV from the measured one and its dE/dP 7 meV per GPa, though a soft crystal's error per GPa can be many times that."}, "notes": ["Its molecules, chains or layers are only weakly bound to one another, so the modulus, and any slope per GPa, is rough.", "The slopes leave out spin–orbit coupling, which can change them.", "The remaining notes are on the crystal's structure and ground state.", "In a wide-gap oxide of Ti, V, Nb, Ta, Mo or W, the gap in r²SCAN+rVV10 is typically 0 to 15% below the measured edge of absorption, by our tests."], "structure": {"cell": {"a": 5.261, "c": 8.991}, "sites": [["Cd", "2a", 0, 0, 0], ["Mo", "2c", 0, 0.5, 0.3155], ["Te", "2c", 0, 0.5, 0.7383], ["O", "4e", 0.1821, 0.6821, 0.4321], ["O", "4e", 0.2823, 0.7823, 0.7869], ["O", "4e", 0.306, 0.806, 0.1258]], "relaxed_in": "r²SCAN+rVV10", "starting_structure": "a measured one from the Crystallography Open Database"}, "values": {"gap_slope_with_pressure_meV_per_GPa": -48.0, "gap_slope_with_log_volume_eV": 3.09, "least_direct_gap_slope_with_log_volume_eV": 2.61, "hydrostatic_bulk_modulus_GPa": 64.3}, "ground_state": {"method": "r²SCAN+rVV10", "program": "dft", "energy_above_hull_meV_per_atom": 9, "band_gap_eV": 3.46, "band_gap_with_spin_orbit_eV": 3.43, "magnetic_order": "none"}, "notes_on_the_results": {"notes": ["With 2% less and more volume (steps of 0.02 in ln V), and the shape and atoms relaxed, the pressure changes by +1.40 and −1.17 GPa, which is a bulk modulus of 64.3 GPa. Each 1% of volume changes a by 0.21% and c by 0.57%.", "The r²SCAN+rVV10 gap changes by −66 meV when squeezed and by +58 meV when stretched, so dE/d ln V is 3.09 eV and dE/dP is −48.0 meV per GPa.", "The least direct gap changes by −56 meV when squeezed and by +48 meV when stretched, so its dE/d ln V is 2.61 eV and its dE/dP is −40.6 meV per GPa."]}, "run_times": {"this_property": ["r²SCAN+rVV10 relaxation in a fixed cell, 5 runs (18 atoms, 150 k-points): from 14 s (3 steps) to 34 s (6 steps) on 16 vCPUs (AMD EPYC), summing to 2.0 min.", "r²SCAN+rVV10 single point with band energies, 3 runs (18 atoms, 36 k-points): from 18 s to 23 s (both of those: bands at 27 k-points) on 4 vCPUs (AMD EPYC), summing to 61 s.", "Together these used 36 vCPU-minutes."]}}